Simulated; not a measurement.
{"formula": "Ta2NbSb", "space_group": "P4_2/mmc", "property": "Bader charges", "method": {"name": "r²SCAN, with Bader's analysis of the density", "program": "our DFT code", "known_error": "In our tests on over 100 crystals, our DFT code's and VASP's mean charges of an element differed by 0.01 e in the median, and by about 0.3 e at most, in perchlorates, where our DFT code's match a calculation with all the electrons."}, "notes": ["A Bader charge is not an oxidation state: in a salt it's usually smaller, and in an alloy it also counts how the atoms share the space.", "Our own script averages the atoms' charges, and gives any maximum of the density on a bond between two like atoms of a non-metal or metalloid to those atoms.", "Electrons between the atoms, as in an electride, count as an atom's unless the density has a maximum there.", "The values leave out spin–orbit coupling."], "values": {"mean_charges_e": {"Ta": 0.32, "Nb": 0.45, "Sb": -1.09}, "mean_basin_volumes_Å3": {"Ta": 17.3, "Nb": 16.2, "Sb": 22.5}}, "structure": {"cell": {"a": 5.283, "c": 5.253}, "sites": [["Ta", "4j", 0.2493, 0, 0], ["Nb", "2f", 0.5, 0.5, 0.25], ["Sb", "2c", 0, 0.5, 0]], "relaxed_in": "r²SCAN", "starting_structure": "a calculated one from the Open Quantum Materials Database"}, "ground_state": {"method": "r²SCAN", "program": "our DFT code", "energy_above_hull_meV_per_atom": 1, "magnetic_order": "none"}, "run_times": {"this_property": ["Our DFT code, r²SCAN single point with Bader charges (8 atoms, 588 k-points): 24 s on 4 vCPUs (AMD EPYC)."]}}